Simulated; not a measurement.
{"formula": "Nb2PTe2", "space_group": "R-3m", "property": "optical response and colour of a metal", "method": {"name": "r²SCAN+rVV10", "program": "dft", "known_error": "In our tests on 21 metals, its reflectance near 633 nm missed the measured one by 4 percentage points in the median, but by 19 to 28 in copper, TiN and AuAl₂, and in an earlier test by 38 in VN."}, "notes": ["The spectrum is that of independent particles, without local fields or spin–orbit coupling. The free electrons' damping isn't calculated, but taken as 0.1 eV. The transitions between bands are smeared by 0.1 eV, and their lifetimes, which would smooth peaks and dips, are left out.", "A reflectance is a flat surface's at normal incidence, and the colour is that of its mirror reflection in daylight. They and ε are means over polarisations. The film is free-standing and has that mean ε, and the sunlight is AM1.5G. The sphere is far smaller than the wavelength, and a value for a range is a mean over photon energy. The dip is the lowest clear local minimum from 390 to 750 nm, and its place is only rough.", "Local fields would change ε most for light polarised perpendicular to its layers.", "The lowest plasmon is taken as the first energy at which ε₁ rises through zero with an ε₂ under 2, or under 5 if that zero is sharp. The strongest peak of energy loss can lie far higher."], "structure": {"cell": {"a": 3.677, "c": 29.675}, "sites": [["Nb", "6c", 0, 0, 0.3754], ["P", "3a", 0, 0, 0], ["Te", "6c", 0, 0, 0.2262]], "relaxed_in": "r²SCAN+rVV10", "starting_structure": "a calculated one from the Alexandria database"}, "values": {"unscreened_plasma_energy_of_free_electrons_eV": 3.51, "least_unscreened_plasma_energy_over_polarisations_eV": 1.23, "polarisation_of_plasmon_and_onset": "across c", "lowest_plasmon_eV": 5.13, "interband_onset_eV": null, "reflectance_percent": {"450 nm": 44, "550 nm": 51, "633 nm": 45, "650 nm": 43}, "permittivity_at_633_nm": {"ε1": 17, "ε2": 16}, "dip_in_reflectance": {"wavelength_nm": 700, "reflectance_percent": 40}, "interband_ε2": {"0.5 eV": 11, "0.75 eV": 6.1, "1 eV": 13, "1.25 eV": 22, "1.5 eV": 16, "2 eV": 19, "3 eV": 17, "5 eV": 5.1}, "colour_CIELAB": {"L*": 76, "a*": -4, "b*": 5, "C*": 7}, "sunlight_absorbed_by_an_opaque_piece_percent": 50, "daylight_through_a_10_nm_film_percent": 21, "width_of_hyperbolic_range_eV": 0.46, "absorption_of_a_small_sphere_in_water_um2_per_um3": {"400 to 700 nm": 11, "700 to 1350 nm": 5.5}, "mean_interband_ε2_from_800_to_2500_nm": 14}, "ground_state": {"method": "r²SCAN+rVV10", "program": "dft", "energy_above_hull_meV_per_atom": 42, "magnetic_order": "none"}, "notes_on_the_results": {"notes": ["The free electrons' plasma energy is 3.51 eV (4.2 across c and 1.2 along c). The plasmon is given for light polarised across c, where the crystal conducts best. That polarisation's ε₁ first rises through zero at 0.86 eV, but with an ε₂ of 9.8 that is too damped to count as a plasmon. The lowest zero that is sharp, or has little loss, is the plasmon at 5.13 eV. By axis, the lowest plasmons are: 5.13 eV (a zero at 0.86 eV is too damped) across c and none under 8 eV (a zero at 0.22 eV is too damped) along c.", "Up to 8 eV, the mean ε₂ of the transitions between bands has local peaks of 22 at 1.2 eV, 24 at 2.2 eV, 19 at 3.2 eV and 11 at 6.4 eV. For light polarised across c, the ε₂ of the transitions between bands is already over 1 at 0.3 eV, the lowest energy that is looked at, so no onset is given. A clear window, in which it stays under 1 just above the plasmon, is looked for only where the plasmon lies under 5 eV.", "At 633 nm, by axis, ε is 12 + 13i across c and 27 + 23i along c. Depending on the polarisation, it reflects 42% across c and 53% along c, a contrast of 11 points.", "Between 0.5 and 5 eV, a small sphere of it in water absorbs with its most prominent peak at 4.90 eV, where its cross-section for each volume is 89 μm² per μm³ and ε is −2.4 + 4.7i for the polarisation that absorbs most. The sphere's plasmon needs ε₁ near −3.5 and a small ε₂.", "From 0.3 eV, the lowest energy that is looked at, to 0.76 eV the crystal is hyperbolic: ε₁ is negative for one polarisation and positive for another, and in both larger in size than ε₂. The loss matters least at 0.52 eV, where ε is −54 + 25i across c and 20 + 5.2i along c. Its upper end is set by the negative ε₁, and just beyond it ε is −9.1 + 10i across c."]}, "run_times": {"this_property": ["r²SCAN+rVV10 single point with independent-particle optics (5 atoms, 675 k-points, 76 bands, k·p interpolation between the k-points): 33 s on 4 vCPUs (AMD EPYC)."]}}